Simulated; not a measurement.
{"formula": "LaCu3Rh4O12", "space_group": "Im-3", "property": "band gap under pressure", "method": {"name": "r²SCAN, from cells of slightly less and more volume with the shape and atoms relaxed, at 0 K", "program": "dft", "known_error": "In our tests of r²SCAN on nine mostly stiff crystals without moments, the gap's dE/d ln V was on average 1.0 eV from the measured one and its dE/dP 7 meV per GPa, though a soft crystal's error per GPa can be many times that."}, "notes": ["The remaining notes are on the crystal's structure and ground state.", "r²SCAN puts Cu's and Ag's filled d levels too high, so such a compound's gap is typically 0.8 to 1.5 eV too narrow, and can close."], "caution": "Some of these results are doubtful; see the notes after them.", "values": {"gap_slope_with_pressure_meV_per_GPa": 0.8, "gap_slope_with_log_volume_eV": -0.19, "least_direct_gap_slope_with_log_volume_eV": -0.34, "hydrostatic_bulk_modulus_GPa": 232}, "structure": {"cell": {"a": 7.447}, "sites": [["La", "2a", 0, 0, 0], ["Cu", "6b", 0, 0.5, 0.5], ["Rh", "8c", 0.25, 0.25, 0.25], ["O", "24g", 0, 0.1667, 0.3114]], "relaxed_in": "r²SCAN", "starting_structure": "a calculated one from the Alexandria database"}, "ground_state": {"method": "r²SCAN", "program": "dft", "energy_above_hull_meV_per_atom": 0, "band_gap_eV": 0.05, "magnetic_order": "none"}, "notes_on_the_results": {"notes": ["With 1% less and more volume (steps of 0.01 in ln V), and the shape and atoms relaxed, the pressure changes by +2.38 and −2.26 GPa, which is a bulk modulus of 232 GPa.", "The r²SCAN gap changes by +2 meV when squeezed and by −1 meV when stretched, so dE/d ln V is −0.19 eV and dE/dP is 0.8 meV per GPa.", "The least direct gap changes by +4 meV when squeezed and by −3 meV when stretched, so its dE/d ln V is −0.34 eV and its dE/dP is 1.5 meV per GPa.", "Its elastic constants didn't settle whether the structure is mechanically stable, and these results are for it with its symmetry kept.", "A slope of under 1 eV in the volume is within the method's error, so even its sign is unsure."]}, "run_times": {"this_property": ["r²SCAN relaxation in a fixed cell, 3 runs (20 atoms, 8×8×8 k-mesh): from 13 s (1 step) to 17 s (3 steps) on 16 vCPUs (AMD EPYC), summing to 46 s.", "r²SCAN single point with band energies, 3 runs (20 atoms, 6×6×6 k-mesh, bands at 66 k-points): 10 to 12 s each on 16 vCPUs (AMD EPYC), summing to 32 s.", "Together these used 21 vCPU-minutes."]}}